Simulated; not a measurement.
{"formula": "CuAu6Al2", "space_group": "Fmmm", "property": "plasma frequency and Fermi velocity", "method": {"name": "r²SCAN", "program": "The DFT code and BoltzTraP2 26.3.1", "known_error": "In our tests on 28 metals, its plasma frequencies missed the measured ones by 13% in the median and were mostly too high, most of all in the magnets Fe and FeSn, at 1.7 and 2.6 times the measured."}, "notes": ["BoltzTraP2 interpolated the bands from 1781 irreducible k-points. The sums over the Fermi surface are at 300 K, without spin–orbit coupling. The plasma frequency is Drude's, unscreened. All electrons are taken to have one mean free path λ, which isn't calculated. Correlations that make electrons heavier are left out."], "structure": {"cell": {"a": 4.23, "b": 10.789, "c": 12.732}, "sites": [["Cu", "4a", 0, 0, 0], ["Au", "8h", 0, 0.3416, 0], ["Au", "16m", 0, 0.1488, 0.17], ["Al", "8i", 0, 0, 0.3433]], "relaxed_in": "r²SCAN", "starting_structure": "a calculated one from the Alexandria database"}, "values": {"plasma_frequency_eV": 7.69, "rms_fermi_velocity_1e5_m_per_s": 11.6, "resistivity_times_mean_free_path_1e-16_ohm_m2": 9.96, "lowest_plasma_frequency_eV": 7.64, "highest_plasma_frequency_eV": 7.74, "resistivity_times_mean_free_path_along_best_axis_1e-16_ohm_m2": 9.67, "resistivity_times_mean_free_path_along_worst_axis_1e-16_ohm_m2": 10.2}, "ground_state": {"method": "r²SCAN", "program": "dft", "energy_above_hull_meV_per_atom": 1, "magnetic_order": "none"}, "notes_on_the_results": {"notes": ["The plasma frequency is 7.74 eV along a, 7.69 along c and 7.64 along b, with a root mean square of 7.69. On their own k-mesh, these sums have 0.27 states per eV and atom at the Fermi level.", "The resistivity times λ is 9.67 × 10⁻¹⁶ Ω m² along a, 10.0 along b and 10.2 along c, with a harmonic mean of 9.96."]}, "run_times": {"this_property": ["r²SCAN single point with band energies, 8 runs (9 atoms, 324 k-points): from 10 s (bands at 121 k-points) to 19 s (bands at 890 k-points) on 16 vCPUs (AMD EPYC), summing to 2.0 min.", "BoltzTraP2, band interpolation and Boltzmann transport, 4 runs (9 atoms, 5 bands): from 12 s (121 irreducible k-points) to 21 s (1,781 irreducible k-points) on 4 vCPUs (Intel Xeon), summing to 61 s.", "Together these used 36 vCPU-minutes."]}}